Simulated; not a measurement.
{"formula": "Ca2Ir2Si", "space_group": "C2/c", "property": "electric field gradients and quadrupole couplings", "method": {"name": "r²SCAN", "program": "dft", "known_error": "These runs use's own PAW data, which differ from the ground state's."}, "notes": ["The gradients are for atoms at rest. Vzz is the tensor's principal value of largest size. A coupling is the size of eQVzz/h, for the isotope's tabulated quadrupole moment Q (Stone, IAEA, INDC(NDS)-0833, 2021).", "Spin–orbit coupling is left out, which can move the gradients at and beside Ir. In our tests it moved some heavy elements' by next to nothing, and Bi's in Bi₂Se₃ by over half."], "caution": "Some of these results are doubtful; see the notes after them.", "structure": {"cell": {"a": 9.676, "b": 5.82, "c": 7.287, "beta": 100.45}, "sites": [["Ca", "8f", 0.146, 0.1313, 0.1388], ["Ir", "8f", 0.1324, 0.3571, 0.51], ["Si", "4e", 0, 0.5647, 0.25]], "relaxed_in": "r²SCAN", "starting_structure": "a measured one from the Crystallography Open Database"}, "values": {"sites": {"Ca": {"Vzz_1e21_V_per_m2": 4.91, "asymmetry": 0.84, "isotope": "43Ca", "quadrupole_coupling_size_MHz": 4.85, "highest_NQR_line_MHz": 0.961}, "Ir": {"Vzz_1e21_V_per_m2": -35.9, "asymmetry": 0.51, "Vzz_axis": "towards a neighbouring Ir", "isotope": "191Ir", "quadrupole_coupling_size_MHz": 709, "highest_NQR_line_MHz": 369}, "Si": {"Vzz_1e21_V_per_m2": -4.91, "asymmetry": 0.6}}}, "ground_state": {"method": "r²SCAN", "program": "dft", "energy_above_hull_meV_per_atom": 0, "magnetic_order": "none"}, "notes_on_the_results": {"notes": ["By Löwdin's projections in the DFT code, Ir's d orbitals hold 8.20 electrons, and dxy + dx²−y² − (dxz + dyz)/2 − dz² is +0.23, with z along the axis of Vzz. These counts move charge from anions to cations, so they compare only between sites with like neighbours, and to about 0.03 electron. A positive imbalance makes Vzz more positive, but uneven p orbitals, which aren't counted, often outweigh it.", "The gradient at Ir is less sure than the known error says.", "At Ca and Si, a coarser mesh of k-points may change the gradient by up to a quarter, or by 0.04 × 10²¹ V/m² where it is small.", "Where the asymmetry is near 1, Vzz's sign and axis say little."]}, "run_times": {"this_property": ["r²SCAN single point with electric field gradients (10 atoms, 2,250 k-points): 87 s on 16 vCPUs (Intel Xeon).", "r²SCAN single point with electric field gradients on a coarser k-mesh as a check (10 atoms, 968 k-points): 3.0 min on 4 vCPUs (Intel Xeon).", "r²SCAN single point (10 atoms, 480 k-points): 7 s on 16 vCPUs (AMD EPYC).", "Together these used 37 vCPU-minutes."]}}